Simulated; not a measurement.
{"formula": "CaCd4F10", "space_group": "I4/mmm", "property": "spin–orbit splittings at the band edges", "method": {"name": "r²SCAN with spin–orbit coupling", "program": "dft", "known_error": "In our tests on 11 semiconductors with no atom heavier than tellurium, r²SCAN's split-off energies were typically 5% under the measured ones (in Carrier and Wei, arXiv:cond-mat/0403409), while its gaps are usually too narrow, and its spin splittings have had only one test against measurement (Sakano et al., arXiv:1205.3005)."}, "notes": ["The bands, and so the gap, were made self-consistent with spin–orbit coupling, with no atom moved.", "The crystal has an inversion, which with time reversal keeps every level twofold, so no band's spins are split.", "Coordinates of k are in the reciprocal axes of the conventional cell.", "The remaining notes are on the crystal's structure and ground state.", "The gap of a halide in r²SCAN is typically 25 to 35% too narrow, by our tests."], "values": {"r²SCAN_gap_without_the_coupling_eV": 4.09, "r²SCAN_gap_with_the_coupling_eV": 4.08, "valence_top_at": "near k = (0.5, 0.5, 0.08)", "conduction_bottom_at": "Γ", "valence_spin_splitting_meV": 0, "valence_spin_splitting_coefficient_α_eV_Å": 0, "conduction_spin_splitting_meV": 0, "conduction_spin_splitting_coefficient_α_eV_Å": 0}, "structure": {"cell": {"a": 3.818, "c": 26.994}, "sites": [["Ca", "2a", 0, 0, 0], ["Cd", "4e", 0, 0, 0.2002], ["Cd", "4e", 0, 0, 0.3994], ["F", "4d", 0, 0.5, 0.25], ["F", "8g", 0, 0.5, 0.0504], ["F", "8g", 0, 0.5, 0.1503]], "relaxed_in": "r²SCAN", "starting_structure": "a calculated one from the Alexandria database"}, "ground_state": {"method": "r²SCAN", "program": "dft", "energy_above_hull_meV_per_atom": 1, "magnetic_order": "none"}, "notes_on_the_results": {"notes": ["Without the coupling, neither edge is a threefold level that lies clear of the other bands, so no split-off energy is given."]}, "run_times": {"this_property": ["r²SCAN+SOC single point with band energies (15 atoms, 49 k-points, with a search for the band edges over many further k-points): 16 s on 16 vCPUs (Intel Xeon)."]}}